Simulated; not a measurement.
{"material": "amorphous Si₄₂Ge₂₇Se₂₆Te₅", "nominal_atomic_percent": {"Ge": 27.0, "Se": 26.0, "Si": 42.0, "Te": 5.0}, "how_its_cells_were_made": "A learned potential (a NEP) cooled 6 melts of about 100 atoms (starting temperature 1200 K) at 0.7 K/ps, under 0.3 GPa, and another, PET-MAD, annealed them. VASP, in r²SCAN+rVV10 without spin, then relaxed each glass's atoms and volume at 0 K. The melts were cooled under a load, which was chosen to bring six trial glasses near their measured densities. So fast a quench leaves more disorder than a real glass has, and the composition may really crystallise or unmix.", "cell": "Number 3 of 6. One cell's values scatter about the glass's.", "atoms_in_the_cell": {"Ge": 27, "Se": 26, "Si": 42, "Te": 5}, "structure": {"method": "A learned potential's quench, last relaxed in r²SCAN+rVV10 by our DFT code.", "cubic_cell_side_angstrom": 13.436, "positions_angstrom": {"Ge": [[0.78, 9.73, 9.81], [13.3, 10.7, 13.04], [6.75, 6.64, 0.91], [12.28, 9.22, 11.24], [11.1, 2.94, 7.25], [10.22, 0.23, 5.01], [8.27, 3.6, 1.7], [6.76, 2.27, 0.08], [9.27, 13.32, 2.65], [0.36, 4.14, 4.85], [3.95, 0.44, 7.47], [11.32, 12.14, 12.86], [7.26, 8.61, 2.72], [10.38, 0.9, 12.44], [3.39, 2.72, 8.32], [2.88, 7.68, 5.39], [1.84, 10.91, 11.69], [1.63, 7.39, 9.65], [4.74, 8.17, 11.69], [11.72, 6.86, 11.37], [2.69, 0.18, 5.42], [3.45, 1.38, 12.2], [7.94, 0.46, 12.27], [6.35, 10.76, 1.38], [11.03, 6.84, 0.75], [11.64, 4.11, 3.69], [8.62, 9.76, 12.49]], "Se": [[4.88, 10.98, 9.66], [1.52, 0.01, 1.66], [0.11, 0.35, 10.44], [0.39, 7.69, 1.87], [12.43, 4.58, 0.43], [7.02, 11.6, 12.55], [8.86, 5.49, 0.15], [4.72, 5.77, 12.42], [12.12, 10.75, 3.16], [4.99, 6.63, 6.13], [9.27, 10.3, 5.79], [9.47, 9.38, 1.33], [13.01, 12.04, 7.01], [10.41, 0.96, 8.44], [8.43, 5.51, 7.35], [9.61, 4.0, 10.56], [6.9, 0.85, 10.16], [4.13, 7.41, 9.4], [5.03, 3.81, 9.69], [3.49, 5.07, 2.67], [9.19, 11.19, 9.3], [3.64, 3.83, 6.21], [12.49, 0.58, 4.01], [11.65, 8.68, 8.1], [5.6, 2.4, 3.7], [7.76, 6.78, 10.36]], "Si": [[7.12, 9.78, 4.99], [0.62, 5.89, 8.06], [1.41, 10.99, 7.89], [13.19, 2.66, 10.35], [10.4, 10.63, 11.19], [0.0, 2.64, 6.7], [7.94, 7.6, 8.19], [2.99, 5.36, 0.47], [5.95, 11.86, 4.7], [10.89, 2.13, 10.38], [9.5, 9.35, 7.9], [10.0, 1.8, 1.2], [0.99, 2.24, 1.52], [3.12, 9.38, 12.95], [0.8, 6.3, 5.75], [11.91, 6.49, 8.95], [10.27, 4.85, 8.52], [0.36, 0.46, 5.89], [0.64, 6.47, 11.62], [1.79, 7.38, 0.05], [10.86, 6.34, 3.23], [2.0, 3.41, 3.27], [2.67, 10.58, 2.75], [5.55, 1.04, 1.81], [6.87, 12.73, 2.65], [7.06, 7.99, 12.2], [2.9, 9.89, 6.46], [3.1, 12.3, 8.97], [5.51, 2.23, 11.33], [12.12, 2.67, 1.85], [3.65, 0.04, 0.75], [4.02, 11.11, 0.93], [0.39, 4.16, 12.02], [3.51, 2.23, 4.56], [4.55, 9.39, 8.07], [2.26, 13.17, 10.95], [0.41, 10.02, 1.86], [1.05, 3.55, 8.57], [10.52, 11.49, 1.64], [6.24, 8.45, 6.76], [2.15, 3.22, 13.16], [3.56, 11.49, 4.76]], "Te": [[9.66, 2.95, 5.05], [12.19, 7.63, 5.02], [6.41, 13.27, 6.78], [8.55, 6.54, 4.09], [3.93, 8.4, 3.08]]}}, "density": {"method": "The volume that VASP's r²SCAN+rVV10 gave after the learned potential's quench.", "known_error": "It was about 4% under the measured density in 32 chalcogenide glasses and films.", "g_per_cm3": 3.99}, "thermal_conductivity": {"method": "Calculated by the harmonic theory of Allen and Feldman, in r²SCAN+rVV10 without spin, by our plane-wave PAW DFT code. That relaxed the cell's atoms again at its volume, to 0.003 eV/Å, and found its force constants by perturbation theory, at 300 eV and Γ. They were interpolated to 4×4×4 wavevectors, with the long-ranged forces of the Born charges. A mode's diffusivity sums its couplings to the others by the heat flux, and we gave that sum's delta function a Gaussian's standard deviation of 0.62 meV, which is four spacings of the lower half of the modes. The modes have Bose–Einstein statistics, and the structure is frozen at every temperature. Anharmonicity, the long free paths of sound waves, any electrons' heat and a film's interfaces are left out.", "known_error": "It usually reads low, and it failed its check on changes. For about 35 chalcogenide glasses and films at room temperature, it gave a median of about 0.75 of the measured value, and 0.6 to 1.15 for eight in ten. Most bulk selenides read about 0.7, as did Ge₂Sb₂Te₅, the best-measured film, while one laboratory's films and two Te-rich glasses mostly read high. It followed the changes among bulk Ge–Ga–Se glasses, but among like tellurides it did worse than assuming none. Other temperatures are unchecked, and many such glasses soften or crystallise below 600 K.", "at_300_k_w_per_m_k": 0.256, "along_x_y_and_z_at_300_k_w_per_m_k": [0.234, 0.271, 0.261], "by_temperature_w_per_m_k": {"100 K": 0.206, "150 K": 0.232, "200 K": 0.245, "250 K": 0.252, "300 K": 0.256, "400 K": 0.26, "500 K": 0.262, "600 K": 0.263}}, "dielectric_response": {"method": "Perturbation theory in r²SCAN+rVV10 by our DFT code, on one shifted k-point, with the ions' part from the harmonic modes at Γ. One soft mode can dominate that part in a cell.", "known_error": "These weren't checked against measurements, and defect levels in a quenched cell's gap can inflate them. In 99 chalcogenide cells the electronic constant was a median 6% above that of a method in VASP, and the static one 9%. In this cell, the program warned that the k-points may be too few for this response.", "electronic_dielectric_constant": 13.3, "static_dielectric_constant": 19.8, "mean_born_charges_e": {"Ge": 0.72, "Se": -1.81, "Si": 0.82, "Te": -1.42}}, "run_times": ["r²SCAN+rVV10 relaxation, perturbation theory with a field and Allen–Feldman sums in our DFT code (100 atoms): 706 s on 16 vCPUs (AMD EPYC)."]}